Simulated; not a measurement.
{"formula": "BaPd5Au7", "space_group": "Imm2", "property": "plasma frequency and Fermi velocity", "method": {"name": "r²SCAN", "program": "The DFT code and BoltzTraP2 26.3.1", "known_error": "In our tests on 28 metals, its plasma frequencies missed the measured ones by 13% in the median and were mostly too high, most of all in the magnets Fe and FeSn, at 1.7 and 2.6 times the measured."}, "notes": ["BoltzTraP2 interpolated the bands from 991 irreducible k-points. The sums over the Fermi surface are at 300 K, without spin–orbit coupling. The plasma frequency is Drude's, unscreened. All electrons are taken to have one mean free path λ, which isn't calculated. Correlations that make electrons heavier are left out."], "structure": {"cell": {"a": 5.491, "b": 9.361, "c": 9.354}, "sites": [["Ba", "2a", 0, 0, 0], ["Pd", "2b", 0, 0.5, 0.2653], ["Pd", "8e", 0.2502, 0.2496, 0.7514], ["Au", "2a", 0, 0, 0.3473], ["Au", "2a", 0, 0, 0.6595], ["Au", "2b", 0, 0.5, 0.7265], ["Au", "4d", 0, 0.2754, 0.5005], ["Au", "4d", 0, 0.3483, 0.0025]], "relaxed_in": "r²SCAN", "starting_structure": "a calculated one from the Alexandria database"}, "values": {"plasma_frequency_eV": 3.83, "rms_fermi_velocity_1e5_m_per_s": 5.02, "resistivity_times_mean_free_path_1e-16_ohm_m2": 18.4, "lowest_plasma_frequency_eV": 3.55, "highest_plasma_frequency_eV": 3.97, "resistivity_times_mean_free_path_along_best_axis_1e-16_ohm_m2": 16.0, "resistivity_times_mean_free_path_along_worst_axis_1e-16_ohm_m2": 24.0}, "ground_state": {"method": "r²SCAN", "program": "dft", "energy_above_hull_meV_per_atom": 53, "magnetic_order": "none"}, "notes_on_the_results": {"notes": ["The plasma frequency is 3.97 eV along a, 3.96 along b and 3.55 along c, with a root mean square of 3.83. On their own k-mesh, these sums have 0.41 states per eV and atom at the Fermi level.", "The resistivity times λ is 16.0 × 10⁻¹⁶ Ω m² along a, 16.9 along b and 24.0 along c, with a harmonic mean of 18.4."]}, "run_times": {"this_property": ["r²SCAN single point with band energies, 8 runs (13 atoms, 180 k-points): from 26 s (bands at 59 k-points) to 93 s (bands at 390 k-points) on 16 vCPUs (Intel Xeon), summing to 8.1 min.", "BoltzTraP2, band interpolation and Boltzmann transport, 4 runs (13 atoms, 7 bands): from 3 s (59 irreducible k-points) to 7 s (991 irreducible k-points) on 4 vCPUs (AMD EPYC), summing to 19 s.", "Together these used 2.2 vCPU-hours."]}}